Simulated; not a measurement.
{"formula": "Ni2ZrSn", "space_group": "Fm-3m", "property": "relaxed structure and ground state", "method": {"name": "r²SCANh", "program": "dft", "in_general": "The crystal is relaxed with density functional theory in a plane-wave PAW code, using r²SCANh, a hybrid of r²SCAN with a tenth of exact exchange, with spin. DFT starts from a learned potential's guess (PET-MAD or PET-OMat) where that lies near the starting structure, and from the starting structure too where the guess goes far. A few collinear magnetic orders are tried wherever a moment survives, and the relaxation keeps the starting symmetry unless such an order lowers it. All this is at 0 K, for perfectly ordered crystals, without zero-point energy, spin–orbit coupling, a Hubbard U or long-range dispersion forces. Here r²SCAN relaxes each crystal first and searches its magnetic orders. r²SCANh then relaxes it again on a coarser k-mesh, and its energy is corrected to the usual mesh by the change that r²SCAN shows between the two. That leaves an error of about 2 meV per atom in an insulator, and up to 20 in a metal. Where both functionals give a crystal no moments and a gap of over 0.15 eV, and r²SCAN shows that the coarser mesh displaces its structure, that is corrected in the same way.", "caveats": ["Elemental Ni's magnetic order and energy are in doubt, since its d orbitals have several states. In our tests in HSE06, a ferromagnet of lower symmetry lay 0.05 eV per atom below the cubic one that was compared."]}, "notes": ["r²SCANh began from r²SCAN's result, and ran on a coarser k-mesh. Its energy is corrected to the usual mesh by the change that r²SCAN shows between the two, which in a metal leaves it uncertain by 5 to 20 meV per atom.", "Elemental Ni's magnetic order and energy are in doubt, since its d orbitals have several states. In our tests in HSE06, a ferromagnet of lower symmetry lay 0.05 eV per atom below the cubic one that was compared."], "structure": {"cell": {"a": 6.248}, "sites": [["Ni", "8c", 0.25, 0.25, 0.25], ["Zr", "4a", 0, 0, 0], ["Sn", "4b", 0.5, 0.5, 0.5]], "relaxed_in": "r²SCANh", "starting_structure": "a measured one from the Crystallography Open Database", "before_relaxation": {"space_group": "Fm-3m", "cell": {"a": 6.276}, "sites": [["Ni", "8c", 0.25, 0.25, 0.25], ["Zr", "4a", 0, 0, 0], ["Sn", "4b", 0.5, 0.5, 0.5]]}}, "values": {"volume_Å3_per_atom": 15.25, "density_g_per_cm3": 8.91, "formation_energy_eV_per_atom": -0.536, "band_gap_eV": 0.0, "magnetic_order": "none"}, "measured": ["Measured at an unlisted temperature: a = 6.276 Å (Journal of Magnetism and Magnetic Materials 30, 374, 1983; COD 1539558). The relaxed volume is 1.3% smaller."], "notes_on_the_results": {"notes": ["Relaxed Ni₂ZrSn: space group Fm-3m, 4 atoms in the primitive cell, 15.25 Å³ per atom, 8.91 g/cm³", "Neighbours: Ni has 4 Sn at 2.71 Å, 4 Zr at 2.71 Å and 6 Ni at 3.12 Å. Zr has 8 Ni at 2.71 Å and 6 Sn at 3.12 Å. Sn has 8 Ni at 2.71 Å and 6 Zr at 3.12 Å.", "Formation energy: −0.536 eV per atom, from ferromagnetic fcc Ni (space group Fm-3m), ω-Zr (space group P6/mmm; r²SCANh puts this form 13 meV per atom lower than hcp Zr) and grey Sn (space group Fd-3m).", "Magnetism: no moments. No lower state with moments came from a search in r²SCAN, or from a start with high spins in r²SCANh.", "r²SCAN had relaxed the crystal to 15.36 Å³ per atom.", "Band gap (r²SCANh): none, so it is a metal."]}, "run_times": {"this_calculation": ["r²SCAN single point, 6 runs (4 atoms): from 2 s (7×7×7 k-mesh) to 4 s (15×15×15 k-mesh) on 4 vCPUs (AMD EPYC), summing to 18 s.", "r²SCAN relaxation, 2 runs (4 atoms): 4 s (9×9×9 k-mesh, 5 steps) and 7 s (15×15×15 k-mesh, 4 steps) on 4 vCPUs (AMD EPYC).", "r²SCANh single point, 3 runs (4 atoms, 7×7×7 k-mesh): from 15 s to 87 s (spin-polarised) on 16 vCPUs, summing to 2.1 min.", "r²SCANh relaxation (4 atoms, 7×7×7 k-mesh, 4 steps): 1.7 min on 16 vCPUs (AMD EPYC).", "Together these used 63 vCPU-minutes."]}}